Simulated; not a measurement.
{"material": "amorphous SiO₂/largely crystalline HfO₂ with an oxide layer of 50% Li and 50% U", "family": "dipole layers between amorphous silica and largely crystalline hafnia", "design": {"dopant": "Li", "codopant": "U", "share": 50}, "added_cations_1e14_per_cm2": {"Li": 3.63, "U": 3.63}, "method": "Learned potentials made this structure. NEP89 quenched the two films, and PET-MAD relaxed them, and then, with every mass set to 25 u, melted the middle of the stack at 5000 K, held it at 3200 K for 4.5 ps, cooled it to 1400 K in 9 ps and then to 100 K, and relaxed it. r²SCAN in our DFT code at 500 eV (PAW, Γ point, dipole correction) then relaxed it for up to 12 steps, towards 0.12 eV/Å. Atoms tagged 0 stayed where the potentials put them, and those tagged 2 moved as one body. The undoped stacks' and crystalline oxides' values were calculated beforehand in our DFT code, with the same PAW files. A threshold shift is the vacuum step of a blank, which is the same stack with a layer of HfO₂, less this stack's.", "check_against_measurements": {"summary": "This method missed its check against measured shifts twice. At first, against the stack with no layer, only three of La, Al, Y, Mg and Sc had the right sign, where four were asked. The blank was brought in after that, and Ti, Ta, Sr and three lanthanides were tried, the last with Y standing in for them in the melt. Differences between layers were then 0.32 V off (root mean square), where 0.25 was allowed and predicting no change gives 0.44. Against the blank, ten of the 11 shifts were too negative, and two of the three measured as positive weren't reproduced. The most negative shift was about twice the largest reported for it, and for the four new elements with negative measured shifts, differences were no better than predicting none. So the check supports a large change's direction, and not its size. Most measured doses are unknown, and two values are inferred from abstracts. The other elements, and the gap, thickness and energy, are unchecked.", "properties": {"threshold shift": {"bar": "missed, with differences between layers 0.32 V off, where 0.25 was allowed and predicting no change gives 0.44, and two of three measured positive shifts not reproduced", "least_change_taken_as_resolved": "0.75 V"}}}, "limits": "There is no silicon channel, gate metal or fixed charge, and the layer was put at the interface by hand. The potentials have no explicit long-range electrostatics. PET-MAD's energies favour large dipoles more than r²SCAN's do, so it probably exaggerates differences between layers. The slab's free faces can set its gap. The melt's height is fixed by an assumed volume for each oxide, which the added thickness mostly repeats.", "zero_of_the_shifts": "The blank only adds HfO₂ to HfO₂, which should shift nothing, yet its vacuum step lies 0.26 ± 0.05 V from that of the stack with no layer, for an unknown cause. So the zero of these shifts is unsure by about that much, and those from the blank were mostly more negative than the measured ones.", "cells": 122, "threshold_shift_V": {"mean": -0.603, "standard_error": 0.077}, "added_thickness_angstrom": {"mean": 2.494, "standard_error": 0.025}, "slab_gap_r2SCAN_plus_HSE06_opening_eV": {"mean": 2.738, "standard_error": 0.053}, "energy_per_cation_from_crystalline_oxide_eV": {"mean": -0.186, "standard_error": 0.032}, "single_cells_shifts_V": [0.17, -0.72, -0.22, -0.84, 0.2, 0.88, 0.57, -1.48, -0.71, -0.79, -1.37, -1.38, -2.32, -0.67, -0.28, -1.53, -1.15, 2.15, 0.13, -1.26, -0.41, -0.82, -0.07, -0.4, -0.02, -1.33, -0.71, -0.86, 1.28, 0.3, 0.0, -1.2, -0.36, -0.12, -1.58, -1.19, 0.05, -0.08, -1.66, -2.64, -2.11, -1.07, -0.19, 0.54, -0.13, -0.7, -1.19, 0.19, -0.66, -0.07, -0.43, -0.05, -0.45, -0.98, 0.25, -0.07, -1.54, -0.48, -1.77, 0.1, -0.29, -2.44, -3.46, -0.18, -1.06, -0.8, -0.25, 0.01, 0.36, -0.55, -0.33, -0.71, -0.48, -1.3, 0.3, -0.13, 0.09, -1.06, -2.02, -1.24, -0.89, -0.55, -0.59, -1.36, -0.21, -0.24, 1.41, -1.78, -0.14, -0.94, -1.52, -0.2, -0.38, -2.08, -1.5, 0.33, -0.21, -1.43, -0.4, -0.44, 0.66, -0.74, -0.42, -0.5, -0.01, -2.42, -0.94, -1.44, -0.73, -1.4, -0.32, -0.12, -0.68, 1.13, -0.72, -0.91, 0.76, 0.31, -0.79, -1.05, -0.49, -0.84], "report": "Means over 122 cells, each ± its standard error. Learned potentials melted, quenched and relaxed them, and r²SCAN relaxed their middles further.\nLeft out: 5 because the gap was under 0.2 eV; 1 because an atom of the melt reached an outer face.\nThreshold shift from the blank: −0.60 ± 0.08 V. Single cells scatter by 0.85 V, with quartiles of −1.13, −0.53 and −0.09 V.\nThat is a dipole of −0.22 ± 0.03 D for each added cation, counted positive where the hafnia's side is positive.\nFrom the stack with no layer, the shift would be −0.34 ± 0.08 V. The check against measurements didn't settle which zero is better.\nFormal ionic charges on the same atoms, with no electronic screening, would give −1.66 ± 0.36 V from the blank.\nIn 4 of the cells, HSE06 at fixed atoms moves the shift by −0.05 ± 0.03 V. That isn't included.\nNo measured shift was compared for Li.\nNo measured shift was compared for U.\nLi: effective coordination number 3.2, with Li–O bonds of 1.97 Å. Of its oxygens, 46% also bind Si and 52% Hf. Its depths have a standard deviation of 2.9 Å.\nU: effective coordination number 4.5, with U–O bonds of 2.01 Å. Of its oxygens, 27% also bind Si and 54% Hf. Its depths have a standard deviation of 1.7 Å.\nAgainst the stack with no layer, Si–O–Si bridges change by −1.8 ± 0.2 a cell, and oxygens on just one Si by +3.7 ± 0.4. Against the blank, whose HfO₂ itself opens about two bridges, they change by +0.3 ± 0.2 and −0.5 ± 0.4.\nThickness added to the stack with no layer: +2.49 ± 0.02 Å. The melt was held 2.47 Å taller, by an assumed 34.0 Å³ for each added cation with its oxygen, so this thickness mostly repeats an input.\nGap of the whole slab: 2.74 ± 0.05 eV, against 5.09 in the blank. It is r²SCAN's mean of 1.30 eV, plus the 1.44 eV that HSE06 adds in 4 of the cells.\nIn r²SCAN the highest filled state lies 93% on O, with 44% in the two unmelted outer layers. In r²SCAN the lowest empty state lies 89% on U, 10% on O, with 0% in the two unmelted outer layers. A state's shares are as our DFT code divides it among the atoms, and another division would give other shares.\nEnergy to take in a cation from Li₂O (space group 225, relaxed in r²SCAN in VASP) and UO₃ (space group 19, relaxed in r²SCAN in VASP): −0.19 ± 0.03 eV. It includes what the fast quench leaves in the glass.\nr²SCAN's root mean square force on the melted atoms was 0.35 eV/Å before it relaxed them. The largest force left in a cell has a median of 0.11 eV/Å, and is at most 2.25.", "run_times": ["melt and quench of 2 cells with the learned potential PET-MAD, 64 runs (166 atoms): 2,204 to 5,526 s each on 4 vCPUs (AMD EPYC, Intel Xeon).", "r²SCAN relaxation in our DFT code, 127 runs (166 atoms): 460 to 5,782 s each on 16 vCPUs (AMD EPYC, Intel Xeon).", "HSE06 single point in our DFT code, 4 runs (166 atoms): 668 to 1,312 s each on 16 vCPUs (AMD EPYC, Intel Xeon)."]}